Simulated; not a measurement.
{"formula": "KPtPaSe3", "space_group": "Cmcm", "property": "electric field gradients and quadrupole couplings", "method": {"name": "r²SCAN+rVV10", "program": "dft", "known_error": "In our tests on 74 crystals, 83 quadrupole couplings of various elements lay typically 10% from the measured ones, and within 25% four times in five, though small ones can be far off."}, "notes": ["The gradients are for atoms at rest. Vzz is the tensor's principal value of largest size. A coupling is the size of eQVzz/h, for the isotope's tabulated quadrupole moment Q (Stone, IAEA, INDC(NDS)-0833, 2021). A site's number counts its element's sites in the structure's order.", "Spin–orbit coupling is left out, which can move the gradients at and beside Pt and Pa. In our tests it moved some heavy elements' by next to nothing, and Bi's in Bi₂Se₃ by over half.", "The remaining notes are on the crystal's structure and ground state.", "Few compounds of Pa have been made, so a missing competing phase is likelier than usual.", "The ground state's two gaps alone don't show whether spin–orbit coupling has inverted the bands.", "With spin–orbit coupling a gap in r²SCAN+rVV10 is usually too narrow, unless the bands are inverted, so it needn't be nearer the real one than the gap without."], "caution": "The crystal's structure or ground state is in some doubt; see the notes after the results.", "values": {"sites": {"K": {"Vzz_1e21_V_per_m2": -0.44, "asymmetry": 0.14, "Vzz_axis": "along b", "isotope": "39K", "quadrupole_coupling_size_MHz": 0.644, "highest_NQR_line_MHz": 0.323}, "Pt": {"Vzz_1e21_V_per_m2": null}, "Pa": {"Vzz_1e21_V_per_m2": null}, "Se1": {"Vzz_1e21_V_per_m2": 14.9, "asymmetry": 0.8}, "Se2": {"Vzz_1e21_V_per_m2": 16.9, "asymmetry": 0.11}}}, "structure": {"cell": {"a": 4.045, "b": 14.624, "c": 10.287}, "sites": [["K", "4c", 0, 0.2474, 0.25], ["Pt", "4c", 0, 0.5284, 0.25], ["Pa", "4a", 0, 0, 0], ["Se", "4c", 0, 0.9229, 0.25], ["Se", "8f", 0, 0.368, 0.5535]], "relaxed_in": "r²SCAN+rVV10", "starting_structure": "a calculated one from the Alexandria database"}, "ground_state": {"method": "r²SCAN+rVV10", "program": "dft", "energy_above_hull_meV_per_atom": 11, "magnetic_order": "none"}, "notes_on_the_results": {"notes": ["In 10²¹ V/m², Vzz comes out as +4.37 (asymmetry 0.68) at Pt. That isn't given as a value, since it's what is left of large parts that cancel, on which our codes have disagreed.", "In 10²¹ V/m², Vzz comes out as +17.8 (asymmetry 0.18) at Pa. That isn't given as a value, since the f shell may be partly filled, and this calculation can't be relied on for which of its orbitals are filled.", "The remaining notes are on the crystal's structure and ground state.", "In r²SCAN+rVV10, a gap as narrow as this crystal's is often half the real one, or less."]}, "run_times": {"this_property": ["r²SCAN+rVV10 single point with electric field gradients (12 atoms, 144 k-points): 84 s on 4 vCPUs (Intel Xeon)."]}}